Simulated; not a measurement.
{"formula": "LiTi2O4", "space_group": "Fd-3m", "property": "the optical frequencies, with the atoms that move in each", "method": {"name": "lattice dynamics at Γ, starting from the crystal as relaxed in AM05", "program": "VASP 6.6.1", "run_in": "AM05", "as_run": ["VASP calculated the vibrations at Γ from displacements in AM05, for the relaxed crystal."], "in_general": "The harmonic frequencies at the zone centre of the primitive cell are calculated in the ground state's own method and magnetic order, for a metal or an insulator. They leave out the longitudinal shift, anharmonicity and the rest of the zone, so they can't show that a crystal is stable. Against 15 or more crystals' measurements, r²SCAN's and HSE06's highest frequency was typically 2 or 3% off, more if soft. Our DFT code gives the force constants, or VASP the forces on displaced atoms, from which our own scripts take them. The scripts impose the crystal's symmetry and the acoustic sum rule, and find the modes."}, "notes": ["VASP calculated the vibrations at Γ from displacements in AM05, for the relaxed crystal."], "values": {"lowest_optical_vibration_at_Γ_in_cm⁻¹": 120, "highest_vibration_at_Γ_without_the_longitudinal_shift_in_cm⁻¹": 628}, "structure": {"origin_choice": 2, "cell": {"a": 8.363}, "sites": [["Li", "8a", 0.125, 0.125, 0.125], ["Ti", "16d", 0.5, 0.5, 0.5], ["O", "32e", 0.2626, 0.2626, 0.2626]], "relaxed_in": "AM05", "starting_structure": "a measured one from the Crystallography Open Database"}, "notes_on_the_results": {"notes": ["Optical vibrations at Γ in cm⁻¹, each with the element that has the largest share of its kinetic energy: 120 (×3, 89% Ti), 202 (×2, 100% Ti), 274 (×3, 63% Ti), 358 (×3, 89% O), 360 (×3, 88% Li), 373 (×3, 54% Li), 377 (×2, 100% O), 401 (×3, 100% O), 418 (×3, 63% O), 466 (×2, 100% O), 467 (×3, 88% O), 499 (79% Ti), 538 (×3, 100% O), 562 (×3, 59% O), 590 (79% O), 628 (100% O).", "Each element's frequency in cm⁻¹, if one of its atoms moved in every primitive cell, all in step, with the other atoms held, as a root mean square over sites and directions: Li 363, Ti 309 and O 447. The root mean square of all the frequencies at Γ, with the three acoustic ones as zero, is 400 cm⁻¹."]}, "run_times": {"this_calculation": ["VASP, AM05 forces in one displaced cell for Γ phonons, 4 runs (14 atoms, 9×9×9 k-mesh): 2.8 to 7.8 min each on 16 vCPUs, summing to 21 min."]}}